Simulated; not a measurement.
{"formula": "YMg4Pd5", "space_group": "P4/mmm", "property": "electric field gradients and quadrupole couplings", "method": {"name": "r²SCAN", "program": "our DFT code", "known_error": "In our tests on 74 crystals, 83 quadrupole couplings of various elements lay typically 10% from the measured ones, and within 25% four times in five, though small ones can be far off."}, "notes": ["The gradients are for atoms at rest. Vzz is the tensor's principal value of largest size. A coupling is the size of eQVzz/h, for the isotope's tabulated quadrupole moment Q (Stone, IAEA, INDC(NDS)-0833, 2021). A site's number counts its element's sites in the structure's order."], "caution": "Some of these results are doubtful; see the notes after them.", "structure": {"cell": {"a": 3.225, "c": 16.216}, "sites": [["Y", "1a", 0, 0, 0], ["Mg", "2g", 0, 0, 0.2144], ["Mg", "2g", 0, 0, 0.4049], ["Pd", "1d", 0.5, 0.5, 0.5], ["Pd", "2h", 0.5, 0.5, 0.119], ["Pd", "2h", 0.5, 0.5, 0.3101]], "relaxed_in": "r²SCAN", "starting_structure": "a calculated one from the Alexandria database"}, "values": {"sites": {"Y": {"Vzz_1e21_V_per_m2": -7.19, "asymmetry": 0.0}, "Mg1": {"Vzz_1e21_V_per_m2": 0.06, "asymmetry": 0.0, "Vzz_axis": "along c", "isotope": "25Mg", "quadrupole_coupling_size_MHz": 0.29, "highest_NQR_line_MHz": 0.087}, "Mg2": {"Vzz_1e21_V_per_m2": 0.04}, "Pd1": {"Vzz_1e21_V_per_m2": -1.59, "asymmetry": 0.0, "isotope": "105Pd", "quadrupole_coupling_size_MHz": 25.3, "highest_NQR_line_MHz": 7.6}, "Pd2": {"Vzz_1e21_V_per_m2": -1.07, "asymmetry": 0.0, "isotope": "105Pd", "quadrupole_coupling_size_MHz": 17.1, "highest_NQR_line_MHz": 5.12}, "Pd3": {"Vzz_1e21_V_per_m2": -1.54, "asymmetry": 0.0, "isotope": "105Pd", "quadrupole_coupling_size_MHz": 24.6, "highest_NQR_line_MHz": 7.37}}}, "ground_state": {"method": "r²SCAN", "program": "our DFT code", "energy_above_hull_meV_per_atom": 31, "magnetic_order": "none"}, "notes_on_the_results": {"notes": ["At Mg1, a coarser mesh of k-points changes the gradient by 19%.", "At Mg2, a coarser mesh of k-points changes the gradient by 25%.", "The gradient at Pd1, Pd2 and Pd3 is what is left of large parts that cancel. In our repeats of gradients over 0.3 × 10²¹ V/m² that passed our other checks, our DFT code's and VASP's sizes differed by over a quarter at 3 of 36 sites of Pd and 12 of 55 of Pt.", "At Y, Pd1, Pd2 and Pd3, a coarser mesh of k-points may change the gradient by up to a quarter, or by 0.04 × 10²¹ V/m² where it is small.", "At Mg2 the asymmetry comes out as 0.00, with Vzz along c, and 25Mg's coupling and highest NQR line as 0.188 and 0.056 MHz. Only Vzz is given as a value, and it shows only that the gradient is near zero, since in a metal so small a one may be mostly the k-mesh's noise."]}, "run_times": {"this_property": ["Our DFT code, r²SCAN single point with electric field gradients, 2 runs (10 atoms): 9 s (1,176 k-points) and 14 s (2,352 k-points) on 16 vCPUs (AMD EPYC)."]}}